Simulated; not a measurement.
{"formula": "ScZrCS", "space_group": "P-6m2", "property": "relaxed structure and formation energy", "method": {"name": "r²SCAN", "program": "dft", "known_error": "On compounds other than oxides and halides in our tests, it missed measured formation enthalpies by 0.06 eV per atom and volumes by 1.6% on average. Its competing phases and elements may have used any of our builds. Put on one zero, their energies agreed within 0.13 meV per atom in nine of ten, but about one magnetic run in fifty ended in another state."}, "notes": ["A learned potential took the relaxation's first steps, and DFT finished it. No distortion of lower symmetry was looked for, except any that an order of spins or orbitals brings, so the crystal may be unstable against one.", "The hull is built from a list of measured and predicted phases of these elements, in the same method. Most of those were relaxed by a learned potential and then loosely by DFT, which in a few left the potential's cell as it was.", "In our tests the cohesive energies of 22 transition metals missed by 0.4 eV per atom on average, and a compound carries its elements' errors in proportion.", "The states at the Fermi level are averaged over about 0.1 eV.", "A label such as S1 counts that element's sites, in the structure's order.", "Our list of phases has no other structure of this formula, so none was compared."], "values": {"formation_energy_eV_per_atom": -1.533, "energy_above_hull_meV_per_atom": 44, "cohesive_energy_eV_per_atom": 6.6, "band_gap_eV": 0.0, "states_at_fermi_level_per_eV_per_atom": 0.47, "unenhanced_sommerfeld_coefficient_mJ_per_K2_per_mol_of_atoms": 1.11, "density_g_per_cm3": 4.86, "volume_Å3_per_atom": 15.39, "magnetic_order": "none", "dimensions_of_bonding": 3, "is_polar": false, "nearest_neighbours_Å": {"Zr–C": 2.31, "Sc–C": 2.36, "Sc–S": 2.64, "Zr–S": 2.7}, "neighbours": {"Sc": "3 C at 2.36 Å, 3 S at 2.64 Å, 3 Zr at 3.16 Å and 7 Sc (6 at 3.43 and 1 at 3.48 Å) [ScC₃S₃ octahedron, angles 81 to 93°]", "Zr": "3 C at 2.31 Å, 3 S at 2.70 Å, 3 Sc at 3.16 Å and 7 Zr (6 at 3.43 and 1 at 3.67 Å) [ZrC₃S₃ octahedron, angles 79 to 96°]", "C": "3 Zr at 2.31 Å and 3 Sc at 2.36 Å", "S1": "6 Zr at 2.70 Å", "S2": "6 Sc at 2.64 Å"}, "lowest_mixture_of_other_formulas": [{"formula": "Sc3CS2", "space_group": "C2/m", "share_of_atoms": 0.5, "formation_energy_eV_per_atom": -1.777, "structure_is_by_analogy": true}, {"formula": "Zr3C2S", "space_group": "P6_3/mmc", "share_of_atoms": 0.5, "formation_energy_eV_per_atom": -1.376, "structure_is_from": "OQMD"}], "energy_above_that_mixture_meV_per_atom": 44}, "structure": {"cell": {"a": 3.431, "c": 12.078}, "sites": [["Sc", "2g", 0, 0, 0.3559], ["Zr", "2h", "1/3", "2/3", 0.1518], ["C", "2i", "2/3", "1/3", 0.2497], ["S", "1a", 0, 0, 0], ["S", "1d", "1/3", "2/3", 0.5]], "relaxed_in": "r²SCAN", "before_relaxation": {"source": "a calculated one from the Open Quantum Materials Database", "space_group": "P-6m2", "cell": {"a": 3.432, "c": 12.118}, "sites": [["Sc", "2g", 0, 0, 0.356], ["Zr", "2h", "1/3", "2/3", 0.1516], ["C", "2i", "2/3", "1/3", 0.2507], ["S", "1a", 0, 0, 0], ["S", "1d", "1/3", "2/3", 0.5]]}}, "notes_on_the_results": {"notes": ["Through its 3 C and 3 S, Sc shares a face with 1 Sc, edges with 6 Sc and 3 Zr, and corners with 6 Sc (Sc–S–Sc 136°) and 3 Zr. Through its 3 C and 3 S, Zr shares a face with 1 Zr, edges with 3 Sc and 6 Zr, and corners with 3 Sc and 6 Zr (Zr–S–Zr 137°).", "The formation energy is relative to hcp Sc (ferromagnetic in r²SCAN, unlike the real metal; the moments lower that metal by about 40 meV per Sc atom), ω-Zr (lower in r²SCAN than its usual form), graphite and orthorhombic S₈.", "No lower state came from starting with parallel or opposed spins."]}, "run_times": {"relaxation_and_ground_state": ["The learned potential PET-MAD, first guess at the structure, which DFT may not use (8 atoms): 9 s on 4 vCPUs (AMD EPYC).", "r²SCAN single point, 9 runs: from 9 s (8 atoms, 300 k-points, light settings) to 40 s (16 atoms, 200 k-points, spin-polarised, light settings) on 4 vCPUs (Intel Xeon), summing to 2.6 min.", "r²SCAN single point, 2 runs (16 atoms, spin-polarised, light settings): 10 s (150 k-points) and 13 s (200 k-points) on 16 vCPUs (Intel Xeon).", "r²SCAN relaxation (8 atoms, 363 k-points, 5 steps): 25 s on 4 vCPUs (Intel Xeon).", "r²SCAN relaxation (8 atoms, 900 k-points, 4 steps): 13 s on 16 vCPUs (Intel Xeon).", "r²SCAN single point with band energies (8 atoms, 576 k-points, bands at 180 k-points): 32 s on 4 vCPUs (Intel Xeon).", "Together these used 24 vCPU-minutes."]}}